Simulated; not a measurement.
{"formula": "Ba8NiPd2", "space_group": "C2/m", "property": "Bader charges", "method": {"name": "r²SCAN+rVV10, with Bader's analysis of the density", "program": "our DFT code", "known_error": "In our tests on over 100 crystals, our DFT code's and VASP's mean charges of an element differed by 0.01 e in the median, and by about 0.3 e at most, in perchlorates, where our DFT code's match a calculation with all the electrons."}, "notes": ["Sites are numbered by element in the order of the structure's list, and are given only where an element's atoms differ by 0.05 e or more.", "A Bader charge is not an oxidation state: in a salt it's usually smaller, and in an alloy it also counts how the atoms share the space.", "Our own script averages the atoms' charges, and gives any maximum of the density on a bond between two like atoms of a non-metal or metalloid to those atoms.", "The remaining notes are on the crystal's structure and ground state.", "r²SCAN+rVV10 can give a metal moments that are too large, or that the real one lacks, and can choose the wrong order."], "caution": "Some of these results are doubtful; see the notes after them.", "structure": {"cell": {"a": 14.916, "b": 8.297, "c": 8.369, "beta": 88.3}, "sites": [["Ba", "4i", 0.1995, 0, 0.1135], ["Ba", "4i", 0.282, 0, 0.5943], ["Ba", "8j", 0.0326, 0.2419, 0.745], ["Ni", "2a", 0, 0, 0], ["Pd", "4i", 0.0927, 0, 0.4525]], "relaxed_in": "r²SCAN+rVV10", "starting_structure": "a calculated one from the Alexandria database"}, "values": {"mean_charges_e": null}, "ground_state": {"method": "r²SCAN+rVV10", "program": "our DFT code", "energy_above_hull_meV_per_atom": 78, "magnetic_order": "ferromagnetic", "kind_of_order_is_decided_in_this_method": false}, "notes_on_the_results": {"notes": ["A run for this analysis departs from the ground state's: a moment differs by 0.39 μB. So one of the two isn't converged, or they are in different states. For that reason its figures, which follow, don't count as the crystal's values.", "Bader charges, in e, as each element's mean: Ba +0.59, Ni −1.58 and Pd −1.59.", "Where an element's atoms differ, their charges by site are: Ba1 +0.58, Ba2 +0.47 and Ba3 +0.66.", "The atoms' regions have mean volumes, in Å³, of: Ba 49.8, Ni 37.1 and Pd 41.0.", "The remaining notes are on the crystal's structure and ground state.", "The magnetic order is undecided, since no order with opposed spins was tried."]}, "run_times": {"this_property": ["Our DFT code, r²SCAN+rVV10 single point with Bader charges, 2 runs (11 atoms, 180 k-points, spin-polarised): 5.5 to 7.6 min each on 16 vCPUs."]}}